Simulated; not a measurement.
{"formula": "Cd4TeSe3", "space_group": "R3m", "property": "point defect", "of": {"defect": "Se vacancy", "site": ["Se", "3a", 0, 0, 0.5559]}, "method": {"name": "HSE06 supercell at one k-point, with the atoms held where r²SCAN+rVV10 left them after a search in PBEsol, and corrected for its size", "program": "VASP 6.6.1, with our DFT code for the band gap and the permittivities, and pydefect 0.10.1 for the correction", "known_error": "Seven anion vacancies' levels were 0.5 eV from measured ones on average."}, "notes": ["The remaining notes are on the crystal's structure and ground state.", "The ground state's two gaps alone don't show whether spin–orbit coupling has inverted the bands.", "With spin–orbit coupling a gap in r²SCAN+rVV10 is usually too narrow, unless the bands are inverted, so it needn't be nearer the real one than the gap without."], "caution": "Some of these results are doubtful; see the notes after them.", "structure": {"cell": {"a": 4.388, "c": 42.991}, "sites": [["Cd", "3a", 0, 0, 0], ["Cd", "3a", 0, 0, 0.2419], ["Cd", "3a", 0, 0, 0.4943], ["Cd", "3a", 0, 0, 0.747], ["Te", "3a", 0, 0, 0.3074], ["Se", "3a", 0, 0, 0.0612], ["Se", "3a", 0, 0, 0.5559], ["Se", "3a", 0, 0, 0.8085]], "relaxed_in": "r²SCAN+rVV10", "starting_structure": "a calculated one from the Alexandria database"}, "values": {"host_band_gap_eV": 0.92, "stable_charges": [2, 0], "further_charges_may_be_stable": true, "transition_levels": [{"charges": "+2/0", "above_valence_band_eV": 0.72, "below_conduction_band_eV": 0.2}]}, "ground_state": {"method": "r²SCAN+rVV10", "program": "our DFT code", "energy_above_hull_meV_per_atom": 14, "magnetic_order": "none"}, "notes_on_the_results": {"notes": ["Charges from +2 to −2 were calculated, in a supercell of 56 atoms whose images lie 11.6 Å apart. There, at one mean-value k-point, away from Γ, VASP relaxed 15 defect structures with PBEsol, and then, with r²SCAN+rVV10, the best at each charge that the defect held. A relaxation stops, often at its first step in the second functional, once it is predicted to gain under 4 meV more in the first or 8 meV in the second, and that gain is counted. One that runs out of steps may have up to 50 meV left. The size correction (after Kumagai and Oba) uses a static permittivity of 9.8 to 10.0 by axis, from our DFT code's perturbation theory with r²SCAN. That functional gives this crystal a direct gap of only 0.53 eV, so the permittivity is a rough one, from a coarse k-mesh that avoids the points of high symmetry. Of three sites it is on the one that is lowest at a charge of +2, by 0.10 and 0.15 eV in PBEsol. Its other charges were started only there, and on another site its levels may differ.", "VASP then ran HSE06 on three of the defect's structures and on the perfect cell, with the atoms held. Those are the states that were stable in r²SCAN or might become so, and the hybrid hasn't tested any other charge. The valence-band top is the perfect cell's highest level, moved by r²SCAN's step from its k-point to the true top, and the gap of 0.9 eV is HSE06's by our DFT code. These values leave out spin–orbit coupling, which narrows the ground state's gap by 0.26 eV.", "As the Fermi level rises through the gap, the defect's charge goes from +2 to 0. (+2/0) lies 0.72 eV above the valence-band top and 0.20 eV below the conduction-band bottom. It takes more than one electron at once (negative U), and there the charge +1 lies 0.14 eV higher by a hydrogen-like estimate. No negative state was found to be stable in the gap.", "Counting from the valence-band top, the study from r²SCAN+rVV10's energies, in the same gap, has (+2/0) at 0.46 eV.", "At a charge of +2, its 4 nearest Cd (at first 2.66 Å away) move about 0.75 Å outwards. At a charge of 0, its 4 nearest Cd (at first 2.66 Å away) move by up to 0.7 Å outwards and 0.7 Å inwards.", "The study in r²SCAN has these doubts, which the hybrid hasn't tested. With the Fermi level at the conduction-band bottom, Te on Se's site and a distant vacancy of Te together cost 0.8 eV less, so there this vacancy may turn into such a pair.", "The remaining notes are on the crystal's structure and ground state.", "Another structure of this formula, one from the Materials Project in space group Pmm2, lies 6 meV per atom below the crystal.", "In r²SCAN+rVV10, a gap as narrow as this crystal's is often half the real one, or less."]}, "run_times": {"this_property": ["Our DFT code, r²SCAN single point, 2 runs (8 atoms): 10 s (49 k-points) and 12 s (196 k-points) on 4 vCPUs (AMD EPYC).", "Our DFT code, r²SCAN single point with band energies, 3 runs (8 atoms): from 11 s (100 k-points, bands at 4 k-points) to 22 s (98 k-points, bands at 59 k-points) on 4 vCPUs (AMD EPYC), summing to 45 s.", "Our DFT code, HSE06 single point (8 atoms, 100 k-points): 40 min on 16 vCPUs (AMD EPYC).", "Our DFT code, r²SCAN DFPT permittivity and Born charges with their ground state (8 atoms, 49 k-points): 7.3 min on 4 vCPUs (AMD EPYC).", "Our DFT code, r²SCAN DFPT Γ-point phonons with their ground state (8 atoms, 49 k-points): 9.7 min on 16 vCPUs (AMD EPYC).", "pydefect, finite-size charge corrections, 17 runs: 1 to 3 s each on 4 vCPUs, summing to 37 s.", "Its runs, timed or not, include those on the perfect crystal, and the semilocal search for the defect's structures."]}}